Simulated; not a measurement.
{"material": "amorphous Si₉₀Mg₁₀ oxynitride with 25% N", "nominal_atomic_percent": {"Mg": 3.72, "N": 15.7, "O": 47.11, "Si": 33.47}, "how_its_cells_were_made": "The learned potential PET-MAD-S 1.6 cooled 6 melts of about 102 atoms (starting temperature 3900 to 4400 K) at 86 to 97 K/ps, with its pressure corrected to DFT's, to 45% of their starting temperature, and then to 300 K in a few ps. VASP, in r²SCAN+rVV10 without spin, then relaxed each glass's atoms and volume at 0 K. Springs kept the hot anions from pairing. So fast a quench leaves more disorder than a real glass has, and the composition may really crystallise or unmix.", "cell": "Number 6 of 6. One cell's values scatter about the glass's.", "atoms_in_the_cell": {"Mg": 4, "N": 16, "O": 48, "Si": 34}, "structure": {"method": "A learned potential's quench, last relaxed in r²SCAN+rVV10 by our DFT code.", "cubic_cell_side_angstrom": 11.131, "positions_angstrom": {"Mg": [[0.29, 7.01, 6.47], [9.96, 5.09, 5.22], [10.1, 10.62, 2.54], [10.85, 2.77, 3.0]], "N": [[3.27, 5.66, 7.3], [2.99, 3.48, 5.65], [7.88, 5.48, 9.39], [4.9, 5.57, 9.88], [4.36, 7.97, 5.79], [9.64, 9.75, 4.57], [5.57, 10.05, 8.68], [8.87, 6.05, 6.84], [2.61, 9.85, 8.76], [8.09, 0.92, 5.25], [4.44, 2.82, 3.75], [6.01, 6.09, 7.37], [9.56, 9.68, 0.71], [10.97, 10.24, 9.21], [10.3, 5.97, 10.79], [6.46, 1.24, 7.53]], "O": [[2.38, 4.69, 3.38], [2.5, 5.62, 10.0], [8.89, 7.99, 2.73], [10.4, 6.97, 4.7], [1.35, 0.69, 7.48], [10.21, 3.91, 1.61], [7.07, 9.66, 1.57], [5.76, 10.34, 5.69], [8.22, 10.23, 9.5], [7.16, 2.71, 3.35], [4.83, 5.36, 5.05], [9.52, 1.28, 3.0], [4.01, 7.72, 8.76], [2.68, 9.3, 3.99], [0.62, 7.56, 8.49], [3.76, 5.38, 1.27], [7.87, 10.24, 6.93], [1.61, 3.56, 8.06], [1.51, 2.23, 3.44], [5.87, 8.88, 3.63], [10.35, 4.47, 8.46], [4.49, 10.28, 1.99], [0.74, 5.12, 6.12], [2.05, 9.78, 1.49], [7.86, 7.39, 0.4], [10.71, 1.9, 8.86], [5.46, 1.33, 10.09], [1.02, 8.31, 10.65], [3.19, 10.42, 6.17], [5.98, 3.25, 5.97], [0.55, 3.63, 10.53], [6.0, 3.64, 8.61], [1.17, 5.43, 1.18], [8.23, 3.45, 7.42], [3.28, 0.71, 0.29], [6.12, 0.46, 3.28], [7.48, 8.06, 8.22], [10.14, 0.23, 6.85], [3.67, 3.24, 10.83], [0.22, 8.82, 2.95], [9.5, 3.32, 4.49], [3.85, 0.98, 8.09], [7.07, 7.89, 5.66], [4.04, 9.3, 10.87], [2.37, 7.25, 2.52], [5.38, 2.1, 1.37], [1.6, 8.31, 6.2], [9.6, 7.98, 9.74]], "Si": [[6.84, 0.28, 6.18], [1.83, 8.75, 2.74], [4.43, 1.86, 0.1], [9.18, 10.78, 5.73], [8.53, 2.09, 4.01], [4.14, 9.21, 9.27], [6.19, 5.24, 8.89], [7.45, 6.97, 6.95], [11.03, 0.49, 8.14], [11.06, 4.64, 0.53], [2.42, 5.69, 2.14], [5.32, 0.66, 8.65], [8.86, 4.85, 8.02], [9.61, 9.7, 10.19], [0.01, 7.2, 10.01], [1.16, 9.11, 9.17], [4.58, 6.32, 6.34], [8.35, 8.67, 1.36], [2.74, 11.07, 7.55], [8.71, 6.58, 10.42], [5.76, 8.75, 5.21], [3.42, 10.32, 0.84], [7.24, 9.61, 8.39], [5.73, 2.03, 2.94], [3.73, 4.85, 10.89], [0.29, 3.37, 8.96], [10.04, 8.28, 3.88], [5.93, 10.12, 2.62], [3.58, 6.18, 8.89], [2.88, 8.92, 5.56], [2.09, 4.44, 6.74], [6.71, 2.92, 7.37], [4.65, 3.74, 5.19], [2.68, 3.16, 3.95]]}}, "density": {"method": "The volume that VASP's r²SCAN+rVV10 gave after the learned potential's quench.", "known_error": "It was 4% from the measured density (root mean square) in 45 oxide glasses and dense films.", "g_per_cm3": 2.46}, "thermal_conductivity": {"method": "Calculated by the harmonic theory of Allen and Feldman, in r²SCAN+rVV10 without spin, by our plane-wave PAW DFT code. That relaxed the cell's atoms again at its volume, to 0.003 eV/Å, and found its force constants by perturbation theory, at 500 eV and Γ. They were interpolated to 4×4×4 wavevectors, with the long-ranged forces of the Born charges. A mode's diffusivity sums its couplings to the others by the heat flux, and we gave that sum's delta function a Gaussian's standard deviation of 1.5 meV, which is four spacings of the lower half of the modes. The modes have Bose–Einstein statistics, and the structure is frozen at every temperature. Anharmonicity, the long free paths of sound waves, any electrons' heat and a film's interfaces are left out.", "known_error": "It usually reads low, and it failed its check on films. For about 55 bulk oxide glasses at room temperature, it gave a median 0.8 of the measured value, and 0.65 to 1.1 for eight in ten. About a quarter of those were measured as diffusivities, which we multiplied by our own heat capacities. For 19 oxide and nitride films the median was 0.8 too, but that range was 0.5 to 1.6, and it predicted the changes between one laboratory's films no better than assuming none. In–Zn and In–Ga–Zn oxides read 0.45 to 0.75, and no oxide of Hf or Zr could be checked. Other temperatures are nearly unchecked, and the cold values can be much lower still, as Si₃N₄'s was at 100 K.", "at_300_k_w_per_m_k": 1.03, "along_x_y_and_z_at_300_k_w_per_m_k": [1.01, 1.04, 1.03], "by_temperature_w_per_m_k": {"100 K": 0.464, "150 K": 0.678, "200 K": 0.831, "250 K": 0.943, "300 K": 1.03, "400 K": 1.14, "500 K": 1.21, "600 K": 1.26}}, "dielectric_response": {"method": "Perturbation theory in r²SCAN+rVV10 by our DFT code, on a shifted 2×2×2 mesh, with the ions' part from the harmonic modes at Γ. One soft mode can dominate that part in a cell.", "known_error": "These weren't themselves checked against measurements. In 356 oxide cells both constants were a median 2% above those of a method in VASP, whose static constant erred by about 25% against measured oxides. That one was 1.6 to 1.8 times too high for five of nine films with much La or Zr, and only 0.4 to 0.6 of the four highest measured constants, those of Nb₂O₅, SrTa₂O₆, LaLuO₃ and a bismuth borate.", "electronic_dielectric_constant": 2.57, "static_dielectric_constant": 5.03, "mean_born_charges_e": {"Mg": 2.04, "N": -2.05, "O": -1.73, "Si": 3.16}}, "run_times": ["r²SCAN+rVV10 relaxation, perturbation theory with a field and Allen–Feldman sums in our DFT code (102 atoms): 578 s on 16 vCPUs (AMD EPYC)."]}